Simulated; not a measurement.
{"formula": "C6H4CdN2O4S3", "space_group": "P2_12_12_1", "property": "refractive index and optical absorption", "method": {"name": "r²SCAN+rVV10 by independent particles, moved to HSE06's gap, without excitons, local fields, phonons or spin–orbit coupling", "program": "dft", "known_error": "In our tests on 54 crystals with direct gaps over 1.2 eV, it missed the refractive index measured below the gap by 3% on average, while Abbe numbers were about a quarter too high, and absorption near the edge was often only half the measured."}, "notes": ["Local fields, which are strong in a molecule or a molecular ion, would lower the index most along its bonds, and can halve the birefringence, though they hardly changed a carbonate's.", "The onsets share the error of HSE06's gap. In our tests on 150 semiconductors to which it gave 1 to 4 eV, HSE06 missed the measured gap by 0.3 eV on average, and was up to about 1 eV too narrow in ionic ones.", "Coordinates of k are in the reciprocal axes of the conventional cell.", "The remaining notes are on the crystal's structure and ground state.", "The gap in r²SCAN+rVV10 is typically 20 to 30% too narrow, by our tests."], "structure": {"cell": {"a": 4.687, "b": 8.027, "c": 25.666}, "sites": [["Cd", "4a", 0.1962, 0.1616, 0.4377], ["C", "4a", 0.0166, 0.8376, 0.3623], ["C", "4a", 0.0527, 0.6141, 0.4387], ["C", "4a", 0.0853, 1.0043, 0.0212], ["C", "4a", 0.1196, 0.2213, 0.6317], ["C", "4a", 0.2241, 0.807, 0.1826], ["C", "4a", 0.2207, 0.0984, 0.7847], ["O", "4a", 0.0402, 0.3698, 0.4909], ["O", "4a", 0.1318, 0.6671, 0.8725], ["O", "4a", 0.1914, 0.9489, 0.4985], ["O", "4a", 0.2413, 0.3036, 0.5967], ["N", "4a", 0.1468, 0.0054, 0.8248], ["N", "4a", 0.2031, 0.958, 0.3682], ["H", "4a", 0.0211, 0.8705, 0.1763], ["H", "4a", 0.1536, 0.5404, 0.4082], ["H", "4a", 0.181, 0.6838, 0.1989], ["H", "4a", 0.2165, 0.6864, 0.4589], ["S", "4a", 0.0144, 0.7597, 0.2994], ["S", "4a", 0.0446, 0.077, 0.7258], ["S", "4a", 0.207, 0.2583, 0.0894]], "relaxed_in": "r²SCAN+rVV10", "starting_structure": "a measured one from the Crystallography Open Database"}, "values": {"refractive_index_at_long_wavelengths": 1.89, "electronic_permittivity": 3.57, "refractive_index_at_589_nm": 1.94, "refractive_index_at_589_nm_by_polarisation": {"along a": 1.9, "along b": 1.86, "along c": 2.06}, "birefringence_at_long_wavelengths": 0.169, "birefringence_at_589_nm": 0.197, "abbe_number": 23, "onset_of_direct_absorption_at_1_per_μm_eV": 4.11, "onset_above_band_gap_eV": 0.17, "onset_of_direct_absorption_at_10_per_μm_eV": 4.13, "direct_absorption_at_589_nm_per_μm": 0, "efficiency_of_an_ideal_solar_cell_0.5_μm_thick_by_direct_absorption_percent": 0.0}, "ground_state": {"method": "r²SCAN+rVV10", "program": "dft", "energy_above_hull_meV_per_atom": 262, "magnetic_order": "none"}, "notes_on_the_results": {"notes": ["Every transition is moved up by 0.85 eV, which makes the least direct gap 4.11 eV, as in HSE06. The band gap in HSE06 is 3.95 eV, and without phonons nothing is absorbed between the two.", "The transition across r²SCAN+rVV10's least direct gap, at a point near k = (0.43, 0, 0), is weak: its Kane energy 2|p|²/m is 0.25 eV, as a mean over polarisations (0.16 along a, 0.32 along b and 0.26 along c). Several states lie at each end, and the Kane energy is summed over those at one end. The first transition at that point whose mean Kane energy is 1 eV or more lies 0.10 eV higher. But absorption is strong just above that gap, so the transition across the least direct gap doesn't describe the edge.", "Up to 11 eV, the mean ε₂, smoothed by 0.1 eV, has 6 peaks, of which the lowest in energy and the most prominent are 3.2 at 4.3 eV, 4.0 at 7.4 eV, 3.2 at 8.7 eV and 4.1 at 10.4 eV."]}, "run_times": {"this_property": ["HSE06 single point with band energies (80 atoms, 8 k-points, bands at 6 k-points): 71 s on 32 vCPUs (AMD EPYC).", "r²SCAN+rVV10 single point with independent-particle optics (80 atoms, 18 k-points, 416 bands, k·p interpolation between the k-points): 93 s on 16 vCPUs (AMD EPYC).", "r²SCAN+rVV10 single point with independent-particle optics (80 atoms, 18 k-points, 1 k-point for the optics, 118 empty bands): 87 s on 16 vCPUs (AMD EPYC).", "Together these used 86 vCPU-minutes."]}}